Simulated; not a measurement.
{"formula": "WO3", "space_group": "P2_1/c", "property": "point defect", "of": {"defect": "interstitial Zn"}, "method": {"name": "r²SCAN supercell at one k-point, searched from several starting structures in PBEsol, corrected for its size, and set against HSE06's band edges, with the energies of the states that are stable or nearly so from a larger supercell of 160 atoms", "program": "VASP 6.6.1, with our DFT code for the band edges and the permittivity, and pydefect 0.10.1 for the correction", "known_error": "This sort of defect wasn't checked systematically, but donors' levels deeper than 0.1 eV were 0.4 eV from measured ones on average, and anion vacancies' 0.6 eV; formation energies were 0.5 eV off for Schottky and Frenkel pairs, nearly all in halides, and a like calculation of neutral oxygen vacancies was 0.8 eV off; those tests had no larger supercell."}, "notes": ["Charges from +2 to 0 were calculated, in a supercell of 64 atoms whose images lie 10.4 Å apart. There, at one mean-value k-point, away from Γ, VASP relaxed 14 defect structures with PBEsol, and then, with r²SCAN, the best at each charge that the defect held. A relaxation stops, often at its first step in the second functional, once it is predicted to gain under 4 meV more in the first or 8 meV in the second, and that gain is counted. One that runs out of steps may have up to 50 meV left. The size correction (after Kumagai and Oba) uses a static permittivity of 10 to 60 by axis.", "Only its likeliest places were calculated, so a lower one may have been missed. Only the nearest neighbours are listed, so longer bonds may be left out. In such a compound of W, HSE06's gap may be too wide as well as too narrow, and the levels' depths err with it. The edges' error also passes into the formation energies of charged states, and of those with a shallow or localised carrier.", "The remaining notes are on the crystal's structure and ground state.", "The gap in r²SCAN is typically 20 to 30% too narrow, by our tests."], "caution": "Some of these results are doubtful; see the notes after them.", "values": {"host_band_gap_eV": 3.09, "stable_charges": [2, 1, 0], "further_charges_may_be_stable": true, "transition_levels": [{"charges": "+2/+1", "above_valence_band_eV": 3.02, "below_conduction_band_eV": 0.07, "kind": "shallow donor"}, {"charges": "+1/0", "above_valence_band_eV": 3.07, "below_conduction_band_eV": 0.02, "kind": "shallow donor"}], "formation_energy_with_fermi_level_at_valence_band_top_eV": {"+2": -4.76, "+1": -1.74, "0": 1.33}, "formation_energy_with_fermi_level_in_mid_gap_eV": -1.67, "growth_for_these_energies": {"favours_the_defect": "most", "chemical_potentials_from_elements_at_0_K_eV": {"Zn": -1.29}, "in_equilibrium_with": ["solid W₉O₂₆ (structure by analogy)", "solid ZnWO₄ from the Materials Project"]}}, "structure": {"cell": {"a": 5.285, "b": 5.193, "c": 7.742, "beta": 91.37}, "sites": [["W", "4e", 0.2458, 0.2351, 0.2139], ["O", "4e", 0.0395, 0.5372, 0.2827], ["O", "4e", 0.2482, 0.1849, 0.4941], ["O", "4e", 0.4687, 0.5315, 0.7173]], "relaxed_in": "r²SCAN", "starting_structure": "a calculated one from the Materials Project"}, "ground_state": {"method": "r²SCAN", "program": "our DFT code", "energy_above_hull_meV_per_atom": 0, "magnetic_order": "none"}, "notes_on_the_results": {"notes": ["Aligned by the mean electrostatic potential, HSE06's valence-band top lies 0.68 eV below r²SCAN's, and its conduction-band bottom 0.28 eV above r²SCAN's, whose gap is 2.12 eV with the supercell's settings. These values leave out spin–orbit coupling, which narrows the ground state's gap by 0.02 eV. Unless it is said below, a deep level stays put while those edges move, so its depth changes by that edge's shift.", "With r²SCAN, VASP also relaxed the states that are stable or nearly so in a larger supercell, of 160 atoms whose images lie 13.9 Å apart, and corrected them likewise. That changed their energies by +0.18 eV at +2. The results include those changes, while the structures and any other state's energy are the first cell's. Counting from the valence-band top, the first cell alone gave (+2/+1) shallow, about 0.064 eV from the conduction-band bottom by a hydrogen-like model; (+1/0) shallow, about 0.016 eV from the conduction-band bottom by a hydrogen-like model. A still larger cell might move the formation energy by up to as much again, either way.", "The level (+2/+1) is shallow: no deeper state of its electron was found by a search that began in PBEsol, and a hydrogen-like model with a calculated band mass of 0.94 free-electron masses binds it by roughly 0.064 eV. The level (+1/0) is shallow: no deeper state of its electron was found by a search that began in PBEsol, and a hydrogen-like model with a calculated band mass of 0.94 free-electron masses binds it by roughly 0.016 eV.", "At a charge of +2, it has 6 O at 2.05 to 2.45 Å.", "From its element at 0 K, whatever else that would form, it costs 1.29 eV less.", "No run was made at a negative charge, since the search stops where PBEsol shows no level of the defect's own for more electrons, so such a state isn't ruled out.", "O₂ is taken as no richer than at 1000 K and 1 bar, and all else is at 0 K. With the Fermi level less than 2.38 eV above the valence-band top its energy is below zero, so it would form until it had pushed the Fermi level back.", "The functionals r²SCAN, HSE06 and DD-RSH-CAM agree that this defect can turn positive (a donor level), and that it is stable at a charge of +2, +1 and 0. A level counts here however deep it is, and needn't dope the crystal. Further charges may be stable in each. No level has a value in two of them. These results aren't independent: each hybrid starts from r²SCAN's structures and spins and tries no other charge, and r²SCAN takes HSE06's band edges."]}, "run_times": {"this_property": ["Our DFT code, r²SCAN single point (16 atoms, 48 k-points): 5 s on 4 vCPUs (AMD EPYC).", "Our DFT code, HSE06 single point with band energies (16 atoms, 48 k-points, bands at 4 k-points): 72 s on 16 vCPUs (Intel Xeon).", "Our DFT code, r²SCAN single point with band energies (16 atoms, 96 k-points, bands at 4 k-points): 7 s on 4 vCPUs (AMD EPYC).", "Our DFT code, r²SCAN DFPT Γ-point phonons, permittivity and Born charges with their ground state (16 atoms, 72 k-points, further k-points of its own for the field's response): 84 s on 16 vCPUs (Intel Xeon).", "pydefect, finite-size charge corrections, 13 runs: 2 to 5 s each on 4 vCPUs (AMD EPYC), summing to 44 s.", "Its runs, timed or not, include those on the perfect crystal, and any on an element, but not those behind its hull of competing phases."]}}